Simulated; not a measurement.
{"material": "amorphous W₅₇B₃₁Mo₁₂", "nominal_atomic_percent": {"B": 31.0, "Mo": 12.0, "W": 57.0}, "how_its_cells_were_made": "The learned potential PET-MAD-S 1.6 cooled 6 melts of about 100 atoms (starting temperature 4500 K) at 120 K/ps, with its pressure corrected to DFT's, to 45% of their starting temperature, and then to 300 K in a few ps. VASP, in r²SCAN at one k-point, without spin, then relaxed each glass's atoms and volume at 0 K. So fast a quench leaves more disorder than a real glass has, and the composition may really crystallise or unmix.", "cell": "Number 3 of 6. One cell's values scatter about the glass's.", "atoms_in_the_cell": {"B": 30, "Mo": 12, "W": 56}, "structure": {"method": "A learned potential's quench, relaxed in r²SCAN by VASP.", "cubic_cell_side_angstrom": 10.863, "positions_angstrom": {"B": [[9.94, 8.98, 2.79], [4.04, 5.91, 7.7], [3.53, 10.51, 7.02], [5.32, 0.26, 10.2], [7.86, 8.76, 10.57], [1.75, 2.62, 10.08], [2.59, 0.59, 4.14], [0.66, 3.61, 3.55], [9.73, 3.26, 1.28], [9.93, 10.7, 3.23], [9.04, 9.21, 9.35], [2.31, 7.04, 0.86], [10.71, 4.7, 2.2], [5.93, 2.24, 7.07], [4.74, 7.5, 5.04], [6.81, 1.08, 6.02], [6.51, 9.1, 7.41], [7.68, 5.53, 10.04], [2.0, 3.19, 6.88], [1.31, 7.97, 4.98], [2.05, 5.74, 10.59], [9.55, 5.92, 3.3], [10.17, 1.04, 6.94], [2.25, 0.78, 2.39], [1.56, 0.96, 9.54], [6.55, 3.8, 7.64], [6.35, 5.95, 2.23], [5.01, 3.19, 4.49], [1.7, 8.51, 1.4], [0.54, 6.89, 6.23]], "Mo": [[1.12, 2.55, 1.57], [5.62, 2.48, 9.27], [7.47, 7.36, 8.43], [8.97, 4.67, 8.34], [3.46, 3.7, 0.09], [9.29, 3.64, 3.6], [2.76, 7.42, 3.22], [10.73, 9.99, 5.63], [7.8, 0.29, 10.0], [4.34, 1.27, 5.52], [4.6, 5.39, 3.94], [8.22, 2.01, 7.76]], "W": [[9.61, 9.78, 0.75], [3.97, 2.54, 2.64], [1.27, 10.53, 0.56], [2.53, 3.46, 4.72], [8.56, 5.19, 1.32], [1.71, 8.68, 7.34], [4.32, 3.83, 6.66], [8.22, 3.1, 10.42], [3.25, 1.78, 8.31], [5.75, 9.04, 9.57], [4.29, 10.64, 2.77], [8.01, 9.76, 3.73], [10.79, 10.51, 8.68], [0.99, 8.14, 10.07], [2.11, 4.96, 2.19], [4.57, 8.12, 7.29], [1.62, 0.94, 6.25], [2.84, 6.42, 5.94], [3.83, 8.85, 0.76], [10.61, 3.19, 5.86], [8.39, 10.21, 7.18], [5.73, 9.88, 5.37], [2.61, 4.5, 8.71], [9.87, 7.98, 7.58], [9.4, 6.99, 10.35], [5.61, 0.19, 7.86], [4.29, 6.01, 1.23], [6.56, 9.96, 1.26], [8.9, 1.12, 4.99], [5.97, 1.68, 0.98], [6.41, 1.18, 3.68], [0.23, 4.45, 10.67], [8.64, 1.35, 1.99], [1.17, 9.67, 3.17], [3.03, 10.05, 9.16], [7.47, 5.88, 4.11], [7.37, 7.91, 5.74], [5.5, 8.0, 3.0], [6.02, 5.8, 6.44], [3.14, 9.33, 5.07], [6.62, 3.69, 2.9], [0.73, 5.66, 4.38], [6.43, 7.11, 0.27], [8.19, 7.7, 2.17], [3.35, 1.12, 0.29], [0.33, 2.62, 8.32], [6.11, 4.32, 0.5], [9.86, 7.76, 4.57], [10.33, 1.57, 10.65], [3.48, 7.13, 9.56], [9.37, 5.6, 6.03], [5.65, 5.27, 9.03], [7.2, 3.39, 5.53], [0.56, 6.03, 8.33], [0.49, 1.39, 3.82], [0.06, 7.04, 1.83]]}}, "density": {"method": "The volume that VASP's r²SCAN gave after the learned potential's quench.", "known_error": "Against 31 measured amorphous metals it was 3% high on average, and its root-mean-square error in a change was 9%.", "g_per_cm3": 15.2}, "resistivity": {"method": "Calculated by the Kubo–Greenwood formula, in r²SCAN without spin, by our plane-wave PAW DFT code, at 500 eV on a shifted 3×3×3 mesh. The formula's delta function is broadened to a half-width of 0.1 eV at 1/e of its height. The conductivity is averaged over the axes. The structure is VASP's relaxed one, with no thermal motion, so the temperature enters only by the Fermi function. Spin–orbit coupling, localisation beyond the cell, and a real sample's impurities, voids and surfaces are left out.", "known_error": "It narrowly missed our bar on 93 measured amorphous metals with under 40% of Mn, Fe and Co. It was about 10% low on average, and the root-mean-square error of the logarithm was 26% (32% among films), against 53% for one constant. By a split made afterwards, the 71 that are based on transition metals give 21% against 28%, with 83% of clearly different pairs in the right order, where our bar is 85%. All ten that measure over 300 µΩ cm came out at 0.4 to 0.7 of that. Only one of the 93 held nitrogen, and none was a boride or phosphide of an early transition metal.", "cautions": ["Some of these results are doubtful; see the notes after them."], "at_300_k_microohm_cm": 154.0, "at_other_broadenings_microohm_cm": {"0.05 eV": 158.0, "0.2 eV": 152.0, "0.4 eV": 147.0}, "notes_on_the_results": {"cautions": ["In this cell, the program found no broadening at which the conductivity is level at 300 K.", "Among the checked alloys that were calculated at 100 to 200 µΩ cm, one constant did as well as this method (22%), so a small difference from another such alloy may not be real."]}}, "density_of_states": {"method": "Our sums over the same levels, in r²SCAN without spin, by our plane-wave PAW DFT code, each broadened by exp(−x²/s²) with s = 0.15 eV, and counting both spins.", "known_error": "It wasn't checked against measurements. A measured Sommerfeld coefficient is larger than the bare one, by the electrons' coupling to vibrations and spins.", "at_the_fermi_level_per_ev_and_atom": 0.46}, "run_times": ["r²SCAN ground state and Kubo–Greenwood sums in our DFT code (98 atoms): 164 s on 16 vCPUs (AMD EPYC)."]}